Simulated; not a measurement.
{"property": "capture of carriers at a defect's level", "host": "β-Si₃N₄", "formula": "Si3N4", "space_group": "P6_3/m", "defect": "C on a site of Si next to Ti on a site of Si", "symbol": "C_Si–Ti_Si", "level": "(-1/-2)", "method": "Every value is calculated by DFT, and not measured, in our plane-wave PAW DFT code. Each is under its method's name: the screened hybrid HSE06; DD-r²SCAN, which is r²SCAN with a share of 1/ε∞ = 0.248 of unscreened exact exchange; the middle-range hybrid HISS; or plain r²SCAN, whose gap is too narrow. The cell has 168 sites, on r²SCAN's lattice, with one mean-value k-point and smooth cutoffs centred on 480 eV (HSE06 and HISS) and 510 eV (DD-r²SCAN and r²SCAN). Each charge's start came from a search of many sites, shapes and spins in r²SCAN and HSE06, on an earlier build. HSE06 relaxed those starts. To find two states that a downhill path joins, one charge's structure is then given the other charge and relaxed. Each method relaxed both states at those spins, and followed each along the line through the minima, with closed shells kept unpolarised. Lower electronic states were searched for at both minima's structures, and not at the other points. The points take a looser SCF tolerance than the default, which moved a test's energy by under 0.2 meV. Where the carrier leaves its orbital on the defect, the difference of the two curves is extended as a straight line. Levels have Kumagai and Oba's correction (Phys. Rev. B 89, 195205), and count from that method's own band edges. The ions beyond the cell are added, as a second vibration that a point charge displaces, to the relaxation energies, Huang–Rhys factors, light, barriers and cross-sections. Cross-sections follow Alkauskas, Yan and Van de Walle (Phys. Rev. B 90, 075202), on each method's anharmonic curves. All take HSE06's electron–phonon coupling with the bands within 26 meV of the edge, uncorrected for the cell's charge, and a point charge's Sommerfeld factor at HSE06's harmonic mean mass. That analysis is by our own code. There is no spin–orbit coupling, dispersion term, vibrational entropy or narrowing of the gap by vibrations.", "lab_check": {"result": "This kind missed most of the marks that were set before it was compared with measurements. Only its levels passed. The figures are HSE06's, mostly for Si, Ge and GaN, and no gate oxide or silicon nitride was checked.", "levels": "Passed in HSE06 and DD-r²SCAN, and missed in the other two. 55 of 57 were found, and missed by 0.13 eV on average (10% of the gap), and by up to 0.67. DD-r²SCAN's missed by 0.13, HISS's by 0.18 and r²SCAN's by 0.28. Differences within a host missed by 0.14 eV, which is 90% of their mean size, though those over 0.2 eV had the right sign in 93% of pairs. The only three in oxides (Ga₂O₃ and ZnO) were all about 0.4 eV too shallow (34 to 71% of their depth). HSE06's gaps of GaN and AlN are 8% too narrow, and the other hybrids' 5 to 16% too wide. Oxides' gaps may be further off.", "relaxation_energies": "Missed. 20 were too large by 0.17 eV on average (53% of the measured mean), as an offset and not a factor, and the other hybrids' were larger still. In GaN about 0.07 eV of that comes from how the measured ones are defined. Changes within a host were good to 28%, and those over 0.1 eV had the right sign in 96% of pairs. Ten phonon energies were 37% too low, largely as they leave out the ions beyond the cell.", "light": "Missed. All 16 energies were too low, by 0.45 eV on average (17%; DD-r²SCAN's missed by 12% and HISS's by 11%) and by up to 1.3 in ZnO, though changes over 0.2 eV within a host all had the right sign. Ten widths in GaN were within 11% on average, but their order was unreliable.", "cross_sections": "Missed badly. 30 of 44 got a value. The 16 that release under three times their relaxation energy were off by a median factor of 10, and by up to 10⁵. The other 14 were off by a median factor of about 6,000, and by up to 10¹⁰ or more, nearly all too low, as were all 7 at attractive centres.", "barriers": "Missed. The cross-sections' own had a value for only 11, which missed by 0.02 eV on average, or as much as their size. Of the 16 classical barriers on the curves, 8 were under 0.1 eV, and the rest were 0.12 to 2.3 eV. So a high barrier or a small cross-section here doesn't show that the real capture is slow."}, "known_error": "A random sample, of 69 levels of 25 defects, was repeated in HSE06 in a cell about twice as large, at one k-point. In gaps over 2 eV the levels moved by 0.3% of the gap on average, the relaxation energies by 1.5% of their mean and the barriers by 5% of theirs. In narrower gaps those were 1.3%, 7% and 27%, the last mostly in a few cases. Cross-sections typically moved under twofold, but at worst by over 10⁵ (in Ge). By the later, fuller set of those repeats, about one in nine distances between the minima, and one in seven Huang–Rhys factors, moved by 10% or more. Searching 26 crossings in all coordinates changed their barriers by about 20% of their mean, and lowered 5 by over 0.1 eV. In a small cell, VASP's HSE06 repeated 172 sums of the two relaxation energies to 0.3% of their mean in the wider gaps, and to 0.5% in the narrower. In one more it ended in another electronic state, and was 55% higher. A barrier that rests on an extended curve is rough. Searching 61 defects again, with three times the random moves, found a lower state at 7 of their 183 stable charges (4%).", "definitions": "Q is the mass-weighted distance along the straight line from the higher charge's minimum (x = 0) to the lower's (x = 1). A charge's relaxation energy is its energy at the other's structure above its own minimum. Its phonon energy is from the cell's curvature along Q about that minimum, and its Huang–Rhys factor counts the phonons in its relaxation. A barrier on the curves is the least classical energy at which the two states meet, with the carrier at its band's edge. Tunnelling or a crossing off the line can make a real activation energy far lower, and a repulsive centre's field adds to it. Marcus's is (released − λ)²/4λ, for the mean relaxation energy λ, where the two are within twofold. A capture is inverted if it releases more than the final charge's relaxation energy. Light's energies are vertical ones, between the level and that band's edge. They're given where they lie in the gap and both charges keep the carrier on the defect, and don't show that it glows. A width is at half height, for a Gaussian. It takes one vibration along the line for all those in the cell, and so is narrower than they would give wherever soft and stiff ones both take part. A cross-section is for direct capture by many phonons alone, into one final structure, and is the coefficient over √(3kT/m), with the density-of-states mass. It leaves out capture through excited or hydrogen-like states, other vibrations, Auger capture and light, so a real one can be far larger. The carrier is taken to be in its band, though many oxides trap holes by themselves. A host's atom between the sites, with an empty site beside it, has sometimes just swung aside by about 1 Å, with its bonds whole. A small v is a vacancy.", "notes_with_values_in_HSE06_unless_they_name_another_method": ["Some of these results are doubtful; see the notes after them."], "band_gap_eV": {"HSE06": 5.77, "DD-r²SCAN": 6.95, "HISS": 6.62, "r²SCAN": 4.99}, "level_above_valence_band_eV": {"HSE06": 4.43, "DD-r²SCAN": 5.12, "HISS": 5.22, "r²SCAN": 3.6}, "distance_between_the_minima_u½Å": {"HSE06": 5.32, "DD-r²SCAN": 5.35, "HISS": 5.39, "r²SCAN": 5.28}, "longest_move_of_an_atom_Å": {"HSE06": 0.62, "DD-r²SCAN": 0.63, "HISS": 0.64, "r²SCAN": 0.6}, "part_of_each_relaxation_energy_from_ions_beyond_the_cell_eV": 0.21, "states": [{"charge": -1, "net_spin_μB": 1, "structure_in_HSE06": "One Ti lies 0.48 Å from a 4-fold site of Si, with 5 N at 1.93 to 2.43 Å. One C lies 0.59 Å from a 4-fold site of Si, with 3 N at 1.34 to 1.40 Å. Those two atoms are 2.92 Å apart.", "relaxation_energy_eV": {"HSE06": 1.87, "DD-r²SCAN": 2.07, "HISS": 2.34, "r²SCAN": 1.5}, "phonon_energy_meV": {"HSE06": 35, "DD-r²SCAN": 36, "HISS": 36, "r²SCAN": 31}, "Huang_Rhys_factor": {"HSE06": 50.0, "DD-r²SCAN": 54.0, "HISS": 60.0, "r²SCAN": 44.0}}, {"charge": -2, "net_spin_μB": 0, "structure_in_HSE06": "One Ti lies between the sites, with 5 N at 1.86 to 2.72 Å and 1 C at 2.15 Å. One C lies 0.49 Å from a 4-fold site of Si, with 3 N at 1.35 to 1.53 Å and 1 Ti at 2.15 Å. A 4-fold site of Si is empty, 1.08 Å from the Ti and 3.02 Å from the C. Those two atoms are 2.15 Å apart.", "relaxation_energy_eV": {"HSE06": 1.55, "DD-r²SCAN": 1.7, "HISS": 1.63, "r²SCAN": 1.46}, "phonon_energy_meV": {"HSE06": 36, "DD-r²SCAN": 38, "HISS": 38, "r²SCAN": 35}, "Huang_Rhys_factor": {"HSE06": 39.0, "DD-r²SCAN": 41.0, "HISS": 39.0, "r²SCAN": 37.0}}], "electron_capture": {"reaction": "C_Si–Ti_Si(-1) + e⁻ → C_Si–Ti_Si(-2)", "centre": "repulsive", "energy_released_eV": {"HSE06": 1.33, "DD-r²SCAN": 1.83, "HISS": 1.4, "r²SCAN": 1.39}, "barrier_rests_on_an_extended_curve_in": "HSE06 and DD-r²SCAN", "barrier_on_the_curves_eV": {"HSE06": 0.03, "DD-r²SCAN": 0.01, "HISS": 0.03, "r²SCAN": 0.0}, "Marcus's_barrier_eV": {"HSE06": 0.02, "DD-r²SCAN": 0.0, "HISS": 0.04, "r²SCAN": 0.0}, "emitted_light_eV": {"DD-r²SCAN": 0.14}, "absorbed_light_that_frees_the_carrier_eV": {"HSE06": 3.21, "DD-r²SCAN": 3.91, "HISS": 3.74, "r²SCAN": 2.9}, "direct_multiphonon_cross_section_at_300_K_cm²": {"HSE06": 5.8e-18, "DD-r²SCAN": 1.1e-17, "HISS": 8.8e-18, "r²SCAN": 1.3e-17}, "its_range_among_the_hybrids_in_decades": 0.3, "in_HSE06": {"coupling_eV_per_u½Å": 0.011, "coupling_taken_at": "C_Si–Ti_Si(-2)", "Sommerfeld_factor_at_300_K": 0.0019, "coefficient_at_300_K_cm³_per_s": 8e-11, "cross_section_cm²": {"150 K": 8.5e-19, "450 K": 1.3e-17}, "its_activation_energy_near_300_K_eV": 0.06}}, "hole_capture": {"reaction": "C_Si–Ti_Si(-2) + h⁺ → C_Si–Ti_Si(-1)", "centre": "attractive", "energy_released_eV": {"HSE06": 4.43, "DD-r²SCAN": 5.12, "HISS": 5.22, "r²SCAN": 3.6}, "barrier_rests_on_an_extended_curve_in": "HSE06 and r²SCAN", "barrier_on_the_curves_eV": {"DD-r²SCAN": "not found, as too few points count", "HISS": "not found, as too few points count"}, "Marcus's_barrier_eV": {"HSE06": 1.08, "DD-r²SCAN": 1.38, "HISS": 1.32, "r²SCAN": 0.75}, "emitted_light_eV": {"HSE06": 2.56, "DD-r²SCAN": 3.04, "HISS": 2.88, "r²SCAN": 2.09}, "its_width_at_0_K_eV": {"HSE06": 0.55, "DD-r²SCAN": 0.57, "HISS": 0.58, "r²SCAN": 0.54}, "absorbed_light_that_frees_the_carrier_eV": {"DD-r²SCAN": 6.82}, "doubts_on_the_cross_section": "An attractive centre often captures much faster through its hydrogen-like states.", "direct_multiphonon_cross_section_at_300_K_cm²": {"HSE06": "under 1e-24", "r²SCAN": 2.7e-22}, "in_HSE06": {"coupling_eV_per_u½Å": 0.044, "coupling_taken_at": "C_Si–Ti_Si(-2)", "Sommerfeld_factor_at_300_K": 41.0}}, "agreement_between_methods": {"the_level_lies": {"in the gap's upper half": "HSE06, DD-r²SCAN, HISS and r²SCAN"}, "the_lower_barrier_on_the_curves_is": {"the electron's": "HSE06 and r²SCAN"}, "the_electron's_capture_is": {"not inverted": "HSE06, HISS and r²SCAN", "inverted": "DD-r²SCAN"}, "the_hole's_capture_is": {"inverted": "HSE06, DD-r²SCAN, HISS and r²SCAN"}, "range_of_λ_among_the_hybrids_as_percent_of_its_mean": 15}, "atoms_in_HSE06": {"orbital_that_takes_the_carrier": "By Löwdin's projections at x = 0.5 and one k-point, which can make like atoms differ, it has 43% on Ti1 (mostly d), 26% on C1 (mostly p) and 5% on N7 (mostly p), and 1% on the half of the atoms that is furthest from the defect.", "bonds_and_near_distances_that_change_most_Å_from_-1_to_-2": ["Ti1–C1 2.922 → 2.145", "N6–Ti1 2.158 → 2.716", "N7–Ti1 2.428 → 2.089", "N1–Ti1 1.988 → 1.861", "N2–C1 1.404 → 1.530", "N3–C1 1.405 → 1.531"], "columns": "atom | place at x = 0, in Å from the defect's middle | move to x = 1, in Å | moments at x = 0 and 1, in μB | Bader charges likewise", "nearest_atoms": ["Ti1 | -1.35 0.57 0.00 | 0.61 0.04 0.00 | 0.83 0.00 | 1.92 2.01", "C1 | 1.35 -0.57 0.00 | -0.23 0.09 0.00 | 0.01 0.00 | 1.46 0.88", "N1 | 0.04 -0.86 0.00 | -0.10 -0.27 0.00 | 0.02 0.00 | -1.74 -1.76", "N2 | 2.01 -0.53 1.24 | -0.07 0.04 0.05 | 0.00 0.00 | -1.84 -1.95", "N3 | 2.01 -0.53 -1.24 | -0.07 0.04 -0.05 | 0.00 0.00 | -1.84 -1.95", "N4 | -1.79 1.44 -1.67 | 0.16 -0.02 0.09 | 0.01 0.00 | -2.23 -2.22", "N5 | -1.79 1.44 1.67 | 0.16 -0.02 -0.10 | 0.01 0.00 | -2.23 -2.22", "N6 | -3.12 -0.65 0.00 | 0.01 -0.05 0.00 | 0.02 0.00 | -2.27 -2.30", "N7 | 0.76 1.78 0.00 | 0.08 0.21 0.00 | 0.01 0.00 | -2.26 -2.26"]}, "curves_in_HSE06": {"columns": "x | Q in u½Å | the cell's energy in eV above its own minimum, of C_Si–Ti_Si(-1) | of C_Si–Ti_Si(-2). Brackets mark a point that the curve leaves out, as one charge's electrons are changing their state there or before it, and a dash one that wasn't obtained.", "points": ["-0.71 | -3.79 | 2.618 | –", "-0.54 | -2.85 | 1.415 | –", "-0.36 | -1.92 | 0.615 | –", "-0.20 | -1.05 | 0.177 | (1.638)", "0.00 | 0.00 | 0.000 | (1.344)", "0.17 | 0.89 | 0.106 | 1.060", "0.33 | 1.77 | 0.356 | 0.808", "0.50 | 2.66 | 0.609 | 0.564", "0.67 | 3.55 | 0.850 | 0.315", "0.83 | 4.44 | 1.168 | 0.098", "1.00 | 5.32 | 1.665 | 0.000", "1.21 | 6.44 | 2.712 | 0.242", "1.32 | 7.03 | 3.519 | 0.631", "1.46 | 7.75 | (4.748) | 1.435", "1.59 | 8.44 | – | 2.636"]}, "host_crystal": {"primitive_cell_Å": ["0.0000 0.0000 -2.9061", "3.8027 -6.5865 0.0000", "-7.6055 0.0000 0.0000"], "supercell_matrix": [[0, 2, 1], [0, 1, -1], [-4, -1, 0]], "nearest_image_Å": 13.2, "means_over_directions_in_r²SCAN": {"optical_permittivity": 4.02, "static_permittivity": 7.75, "mean_longitudinal_optical_phonon_meV": 130}, "masses_of_one_band_and_valley_in_HSE06": {"electron": {"density_of_states": 0.71, "harmonic_mean": 0.47}, "hole": {"density_of_states": 1.0, "harmonic_mean": 0.96}}}, "notes_on_the_results": {"notes_with_values_in_HSE06_unless_they_name_another_method": ["This C_Si–Ti_Si(-2) lies 0.27 eV above the lowest that was found at that charge, and so is metastable. The level between the two charges' lowest states is at 4.16 eV from the valence band's edge.", "In C_Si–Ti_Si(-2), Ti has left its site.", "At the other charge's structure C_Si–Ti_Si(-2) has a lower electronic state than the one whose values are given: by 1.11 eV in HSE06 (net spin 2 μB), 1.43 eV in DD-r²SCAN (net spin 2 μB), 1.44 eV in HISS (net spin 2 μB) and 0.92 eV in r²SCAN (net spin 2 μB).", "In HSE06 the carrier changes its orbital on the defect between the minima. The curves keep to one orbital, so barriers beyond that change are less sure.", "In HSE06, DD-r²SCAN, HISS and r²SCAN an atom moves by over 0.6 Å, so one straight vibration describes the change only roughly."]}, "run_times": ["HSE06 relaxation and search for lower electronic states in our DFT code, 4 runs (168 atoms): 19 to 36 s each on one H100.", "HSE06 in our DFT code: both charges' relaxations, the points of both curves, and the searches for lower electronic states (168 atoms): 166 s on one H100.", "HSE06 relaxation of the perfect supercell, and band edges in the primitive cell, in our DFT code (168 atoms): 27 s on one H200.", "HSE06 electron–phonon couplings with the band edges in our DFT code (168 atoms): 49 s on one H100.", "DD-r²SCAN in our DFT code: both charges' relaxations, the points of both curves, and the searches for lower electronic states (168 atoms): 301 s on one H100.", "DD-r²SCAN relaxation of the perfect supercell, and band edges in the primitive cell, in our DFT code (168 atoms): 17 s on one H200.", "HISS in our DFT code: both charges' relaxations, the points of both curves, and the searches for lower electronic states (168 atoms): 244 s on one H100.", "HISS relaxation of the perfect supercell, and band edges in the primitive cell, in our DFT code (168 atoms): 37 s on one H200.", "r²SCAN in our DFT code: both charges' relaxations, the points of both curves, and the searches for lower electronic states (168 atoms): 1,169 s on 32 vCPUs (AMD EPYC 9755).", "r²SCAN relaxation of the perfect supercell, and band edges in the primitive cell, in our DFT code (168 atoms): 12 s on 32 vCPUs (AMD EPYC)."]}